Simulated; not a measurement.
{"formula": "W10O29", "space_group": "P2/m", "property": "formation and cohesive energy", "units": {"formation energy": "eV per atom", "cohesive energy": "eV per atom"}, "notes": ["The measured volume is a single paper's, mostly at room temperature, and other papers' can differ from it by 1 or 2%.", "These energies are for 0 K, without zero-point motion, and without spin–orbit coupling unless their method names it.", "The starting structure is a measured one from the Crystallography Open Database, with 78 atoms in the primitive cell.", "The ground states with a U are in r²SCAN+U (U = 3 eV on W) and PBE+U (U = 6.2 eV on W).", "Each ground state has the lowest of a few collinear magnetic orders, which needn't be the real crystal's.", "A method without structure_from relaxed the crystal itself. Its time sums all of its runs on this crystal, with any search of magnetic orders. A method with structure_from starts from that ground state, whose runs its time leaves out, and so does one with relaxed_again_from, which then relaxes the crystal by its own method. Runs on elements and free atoms, which many crystals share, are mostly left out too. Machines differ, so like runs' times can differ severalfold. K-points are counted before symmetry."], "calculated": {"learned potentials": [{"method": "PET-OMATPES (a learned potential that was trained on r²SCAN), at its own relaxed structure and not DFT's", "program": "UPET 0.3.1; MACE 0.3.16; ASE 3.30", "values": {"formation energy": -2.248}, "vCPU_hours": 2.2, "longest_run": "The learned potentials MACE-MPA-0, PET-MAD, PET-OMat and PET-OMATPES, relaxation in each (196 atoms): 4.3 min on 16 vCPUs (AMD EPYC)"}], "the local density approximation": [{"method": "LDA", "program": "our DFT code", "notes": ["Its PAW files were made for PBE, and in tests two programs' LDA formation energies typically differed by 0.01 eV per atom, and by 0.02 in oxides."], "values": {"formation energy": -2.475}, "volume_above_measured_percent": -1.1, "magnetic_order": "none", "vCPU_hours": 6.3, "longest_run": "Our DFT code, LDA single point (156 atoms, 12 k-points, spin-polarised, light settings): 2.6 min on 16 vCPUs (Intel Xeon)"}], "GGAs": [{"method": "BLYP", "program": "our DFT code", "values": {"formation energy": -2.347}, "volume_above_measured_percent": 6.1, "magnetic_order": "none", "vCPU_hours": 5.7, "longest_run": "Our DFT code, BLYP relaxation (78 atoms, 42 k-points, 12 steps): 1.7 min on 16 vCPUs (AMD EPYC)"}, {"method": "PBE", "program": "VASP 6.6.1", "values": {"formation energy": -2.167}, "volume_above_measured_percent": 3.9, "magnetic_order": "none"}, {"method": "PBE", "program": "our DFT code", "values": {"formation energy": -2.17}, "volume_above_measured_percent": 3.5, "magnetic_order": "none", "vCPU_hours": 9.5, "longest_run": "Our DFT code, PBE relaxation (78 atoms, 42 k-points, 12 steps): 5.3 min on 16 vCPUs (Intel Xeon)"}, {"method": "PBEsol", "program": "our DFT code", "values": {"formation energy": -2.214}, "volume_above_measured_percent": 1.0, "magnetic_order": "none", "vCPU_hours": 4.0, "longest_run": "Our DFT code, PBEsol single point with band energies (78 atoms, 48 k-points, bands at 98 k-points): 1.8 min on 16 vCPUs (Intel Xeon)"}, {"method": "PBEsol", "program": "VASP 6.6.1", "values": {"formation energy": -2.215}, "volume_above_measured_percent": 1.1, "magnetic_order": "none"}, {"method": "revPBE", "program": "our DFT code", "values": {"formation energy": -2.03}, "volume_above_measured_percent": 5.4, "magnetic_order": "none", "vCPU_hours": 7.5, "longest_run": "Our DFT code, revPBE single point with band energies (78 atoms, 40 k-points, bands at 98 k-points): 2.7 min on 16 vCPUs (Intel Xeon)"}, {"method": "RPBE", "program": "our DFT code", "values": {"formation energy": -2.029}, "volume_above_measured_percent": 6.0, "magnetic_order": "none", "vCPU_hours": 7.2, "longest_run": "Our DFT code, RPBE single point (78 atoms, 16 k-points, spin-polarised, light settings): 2.0 min on 16 vCPUs (Intel Xeon)"}], "GGAs with dispersion forces": [{"method": "BEEF-vdW", "program": "VASP 6.6.1", "values": {"formation energy": -2.143}, "volume_above_measured_percent": 4.3, "magnetic_order": "none"}, {"method": "optB86b-vdW", "program": "VASP 6.6.1", "values": {"formation energy": -2.277}, "volume_above_measured_percent": 2.1, "magnetic_order": "none"}, {"method": "optB88-vdW", "program": "VASP 6.6.1", "values": {"formation energy": -2.377}, "volume_above_measured_percent": 2.9, "magnetic_order": "none"}, {"method": "PBE+D3", "program": "our DFT code", "caution": "Some of these results are doubtful; see the notes after them.", "values": {"formation energy": -2.144}, "volume_above_measured_percent": 4.0, "magnetic_order": "none", "vCPU_hours": 12, "longest_run": "Our DFT code, PBE+D3 single point (78 atoms, 16 k-points, spin-polarised, light settings): 3.1 min on 16 vCPUs (Intel Xeon)", "notes_on_the_results": {"notes": ["D3's coefficients change steeply with this crystal's size, which may have given it a false cell, energy, modulus or magnetic order."]}}, {"method": "rev-vdW-DF2", "program": "VASP 6.6.1", "values": {"formation energy": -2.272}, "volume_above_measured_percent": 2.3, "magnetic_order": "none"}, {"method": "revPBE+D3", "program": "our DFT code", "caution": "Some of these results are doubtful; see the notes after them.", "values": {"formation energy": -2.008}, "volume_above_measured_percent": 4.4, "magnetic_order": "none", "vCPU_hours": 11, "longest_run": "Our DFT code, revPBE+D3 relaxation (78 atoms, 42 k-points, 19 steps): 3.9 min on 16 vCPUs (AMD EPYC)", "notes_on_the_results": {"notes": ["D3's coefficients change steeply with this crystal's size, which may have given it a false cell, energy, modulus or magnetic order."]}}, {"method": "rVV10", "program": "VASP 6.6.1", "values": {"formation energy": -2.324}, "volume_above_measured_percent": 4.6, "magnetic_order": "none"}, {"method": "vdW-DF-cx", "program": "VASP 6.6.1", "values": {"formation energy": -2.206}, "volume_above_measured_percent": 1.6, "magnetic_order": "none"}, {"method": "vdW-DF2", "program": "VASP 6.6.1", "values": {"formation energy": -2.497}, "volume_above_measured_percent": 7.6, "magnetic_order": "none"}, {"method": "vdW-DF3-opt2", "program": "VASP 6.6.1", "values": {"formation energy": -2.307}, "volume_above_measured_percent": 2.0, "magnetic_order": "none"}, {"method": "BEEF-vdW, with its ensemble's spread", "program": "VASP 6.6.1", "relaxed_again_from": "r²SCAN+U", "uncertainty_of_the_calculation": {"formation energy": 0.27}, "values": {"formation energy": -2.143}}], "meta-GGAs": [{"method": "LAK", "program": "VASP 6.6.1", "values": {"formation energy": -2.395}, "volume_above_measured_percent": 2.8, "magnetic_order": "none"}, {"method": "MS2", "program": "VASP 6.6.1", "values": {"formation energy": -2.132}, "volume_above_measured_percent": 1.0, "magnetic_order": "none"}, {"method": "r²SCAN", "program": "our DFT code", "values": {"formation energy": -2.309, "cohesive energy": 6.46}, "volume_above_measured_percent": 1.1, "magnetic_order": "none", "vCPU_hours": 5.4, "H100_GPU_hours": 0.0088, "longest_run": "Our DFT code, r²SCAN single point (78 atoms, 16 k-points, spin-polarised, light settings): 6.0 min on 4 vCPUs (Intel Xeon Platinum 8488C)"}, {"method": "r²SCAN", "program": "VASP 6.6.1", "values": {"formation energy": -2.314, "cohesive energy": 6.45}, "volume_above_measured_percent": 1.3, "magnetic_order": "none"}, {"method": "r²SCAN+D3", "program": "our DFT code", "values": {"formation energy": -2.298}, "volume_above_measured_percent": 0.6, "magnetic_order": "none", "vCPU_hours": 11, "longest_run": "Our DFT code, r²SCAN+D3 single point (156 atoms, 60 k-points, spin-polarised): 5.5 min on 16 vCPUs (AMD EPYC)"}, {"method": "r²SCAN+D4", "program": "our DFT code", "values": {"formation energy": -2.329}, "volume_above_measured_percent": 0.6, "magnetic_order": "none", "vCPU_hours": 13, "longest_run": "Our DFT code, r²SCAN+D4 single point (156 atoms, 60 k-points, spin-polarised): 12 min on 16 vCPUs (Intel Xeon)"}, {"method": "r²SCAN+rVV10", "program": "our DFT code", "values": {"formation energy": -2.321, "cohesive energy": 6.59}, "volume_above_measured_percent": 0.5, "magnetic_order": "none", "vCPU_hours": 12, "longest_run": "Our DFT code, r²SCAN+rVV10 relaxation (78 atoms, 42 k-points, 13 steps): 7.8 min on 16 vCPUs (Intel Xeon)"}, {"method": "SCAN", "program": "VASP 6.6.1", "values": {"formation energy": -2.272}, "volume_above_measured_percent": 0.7, "magnetic_order": "none"}, {"method": "r²SCAN+rVV10, corrected for spin–orbit coupling", "program": "our DFT code", "structure_from": "r²SCAN+rVV10", "spin_orbit_shift_from": {"formation energy": "r²SCAN+rVV10+SOC in our DFT code", "cohesive energy": "r²SCAN+rVV10+SOC in our DFT code"}, "values": {"formation energy": -2.308, "cohesive energy": 6.49}, "vCPU_hours": 2.6, "longest_run": "Our DFT code, r²SCAN+rVV10+SOC single point with density of states (78 atoms, 24 k-points, 192-point k-mesh for the density of states): 9.9 min on 16 vCPUs (Intel Xeon)"}, {"method": "r²SCAN, corrected for spin–orbit coupling", "program": "our DFT code", "structure_from": "r²SCAN", "spin_orbit_shift_from": {"formation energy": "r²SCAN+SOC in our DFT code", "cohesive energy": "r²SCAN+SOC in our DFT code"}, "values": {"formation energy": -2.296, "cohesive energy": 6.36}, "H100_GPU_hours": 0.0026, "longest_run": "Our DFT code, r²SCAN+SOC single point with density of states (78 atoms, 24 k-points, 192-point k-mesh for the density of states): 10 s on one H100 GPU"}], "functionals with a Hubbard U": [{"method": "PBE+U", "program": "our DFT code", "is_fitted_to_such_measurements": true, "notes": ["The reference energies of O₂, F₂, Cl₂ and each metal with a U, and most values of U, were fitted to measured formation enthalpies, which may have included this crystal's."], "values": {"formation energy": -2.213}, "volume_above_measured_percent": 4.4, "magnetic_order": "ferromagnetic, undecided", "vCPU_hours": 171, "longest_run": "Our DFT code, PBE+U relaxation (78 atoms, 42 k-points, spin-polarised, 11 steps): 3.0 h on 16 vCPUs (Intel Xeon)", "notes_on_the_results": {"notes": ["Its relaxed structure has space group C2/m."]}}, {"method": "r²SCAN+U", "program": "our DFT code", "is_fitted_to_such_measurements": true, "notes": ["The formation energy isn't corrected for the coupling, since this method fits the reference for elemental W to measurements.", "The reference energies of O₂, F₂, Cl₂ and each metal with a U, and most values of U, were fitted to measured formation enthalpies, which may have included this crystal's."], "values": {"formation energy": -2.184}, "volume_above_measured_percent": 1.3, "magnetic_order": "ferromagnetic, undecided", "vCPU_hours": 37, "longest_run": "Our DFT code, r²SCAN+U relaxation (156 atoms, 60 k-points, spin-polarised, 9 steps): 22 min on 16 vCPUs (AMD EPYC)"}], "hybrid functionals": [{"method": "B3LYP", "program": "our DFT code", "values": {"formation energy": -2.33}, "volume_above_measured_percent": 2.5, "magnetic_order": "none", "vCPU_hours": 76, "H100_GPU_hours": 0.0077, "longest_run": "Our DFT code, B3LYP relaxation (78 atoms, 6 k-points, 13 steps): 85 min on 32 vCPUs (Intel Xeon)"}, {"method": "HSE06", "program": "our DFT code", "values": {"formation energy": -2.111}, "volume_above_measured_percent": 0.1, "magnetic_order": "none", "vCPU_hours": 55, "H100_GPU_hours": 0.0077, "longest_run": "Our DFT code, HSE06 relaxation (78 atoms, 6 k-points, 13 steps): 49 min on 32 vCPUs (AMD EPYC)"}, {"method": "HSE06+D3", "program": "our DFT code", "values": {"formation energy": -2.024}, "volume_above_measured_percent": -1.1, "magnetic_order": "none", "vCPU_hours": 69, "longest_run": "Our DFT code, HSE06+D3 relaxation (78 atoms, 6 k-points, 12 steps): 49 min on 32 vCPUs (AMD EPYC)"}, {"method": "HSEsol", "program": "our DFT code", "values": {"formation energy": -2.166}, "volume_above_measured_percent": -1.6, "magnetic_order": "none", "vCPU_hours": 61, "H100_GPU_hours": 0.0077, "longest_run": "Our DFT code, HSEsol relaxation (78 atoms, 6 k-points, 13 steps): 51 min on 32 vCPUs (AMD EPYC)"}, {"method": "PBE0", "program": "our DFT code", "values": {"formation energy": -2.112}, "volume_above_measured_percent": 0.2, "magnetic_order": "none", "vCPU_hours": 60, "H100_GPU_hours": 0.0077, "longest_run": "Our DFT code, PBE0 relaxation (78 atoms, 6 k-points, 13 steps): 62 min on 32 vCPUs (AMD EPYC)"}, {"method": "r²SCAN0", "program": "our DFT code", "values": {"formation energy": -2.198}, "volume_above_measured_percent": -1.1, "magnetic_order": "none", "vCPU_hours": 79, "H100_GPU_hours": 0.0077, "longest_run": "Our DFT code, r²SCAN0 relaxation (78 atoms, 6 k-points, 13 steps): 94 min on 32 vCPUs (Intel Xeon)"}, {"method": "r²SCANh", "program": "our DFT code", "values": {"formation energy": -2.262}, "volume_above_measured_percent": 0.1, "magnetic_order": "none", "vCPU_hours": 60, "H100_GPU_hours": 0.0077, "longest_run": "Our DFT code, r²SCANh relaxation (78 atoms, 6 k-points, 14 steps): 61 min on 32 vCPUs (AMD EPYC)"}, {"method": "HSE06, corrected for spin–orbit coupling", "program": "our DFT code", "structure_from": "HSE06", "spin_orbit_shift_from": {"formation energy": "r²SCAN+SOC in our DFT code"}, "values": {"formation energy": -2.098}, "vCPU_hours": 1.4, "longest_run": "Our DFT code, r²SCAN+SOC single point with density of states (78 atoms, 24 k-points, 192-point k-mesh for the density of states): 5.4 min on 16 vCPUs (Intel Xeon)"}]}, "without_a_value": [{"methods": ["AM05 in VASP", "r²SCAN in ABINIT", "revTPSS in VASP"], "why": "It gave no result. It was stopped before it finished."}, {"methods": ["r²SCAN-L in VASP"], "why": "Our set-up doesn't run it."}, {"methods": ["OFR2 in VASP"], "why": "Our set-up doesn't run it."}, {"methods": ["AFQMC on cohesion"], "why": "Our set-up doesn't run it: As it's set up here, AFQMC walks closed shells at one k-point, so it takes only an insulator without moments, and this crystal isn't one."}, {"methods": ["diffusion Monte Carlo on cohesion"], "why": "Our set-up doesn't run it: As it's set up here, diffusion Monte Carlo takes only an insulator without moments, and this crystal isn't one."}, {"methods": ["the RPA on formation and cohesion"], "why": "Our set-up doesn't run it: For the cell of this crystal, with 78 atoms in 1078 Å³, one of the RPA's runs could outlast the 20 hours on 32 vCPUs that a run is given here. The time also goes by a cell's electrons and its symmetry, and is longer for a metal, a magnet or a narrow gap, which take a finer k-mesh here. That goes by its ground state in r²SCAN, and not by the real crystal."}]}